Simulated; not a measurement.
{"film": "amorphous InGaZnO₄", "defect": "one H in an oxygen vacancy", "method": "Plane-wave PAW DFT in VASP 6.6.1, with the potentials In_d, Ga_d_GW, Zn, O and H, at 450 eV, in a periodic amorphous cell of about 72 metal atoms, made self-consistent at the one k-point (¼, ¼, ¼). Each run begins with a rough one in PBEsol, which in a charged cell gives a BRMIX warning, as it starts from neutral atoms. Every run is a single point at a structure that r²SCAN relaxed in our DFT code, in a cell that a learned potential had quenched. A defect's structure is a minimum from a search about one site. It needn't be the lowest there, nor its charge the stable one. The cell has one defect for about 100 O, and a uniform background cancels any charge. Its O are matched to the perfect film's by the least movement, which also names any vacant site, and a distance from the defect is from the nearest of that site and its H. r²SCAN and LAK are meta-GGAs, and HSE06 is a screened hybrid. A quadrupole coupling, as NMR sees it, is C_Q = eQV_zz/h, where V_zz is the largest principal value in size of the electric field gradient at the nucleus, with the atoms at rest and no spin. η is that tensor's asymmetry, from 0 to 1, and near 1 the sign of C_Q means little. Q is 2.85783 for ²H, −25.58 for ¹⁷O, 772 for ¹¹⁵In, 107 for ⁷¹Ga and 122 for ⁶⁷Zn, in mb (Pyykkö, Mol. Phys. 116, 1328, 2018), the last good to 8%. The cores are frozen, so their polarisation is left out. The atoms described are any H, any hydroxyl's O, the nearest metal to any H on metal and, where electrons are trapped, the nearby metal or pair of metals whose spheres gain most s electrons in r²SCAN. Beside an H, those must also match the metals that hold the electrons in our DFT code. If that leaves no O or no metal, the most changed one is added, which is that within 4 Å whose 1s level the defect moves most, up or down. In, Ga and Zn count as bonded to O within 2.65, 2.35 and 2.5 Å, and to H within 2.45, 2.2 and 2.25, and H to O within 1.3.", "film's_making": "The film is modelled by 8 cubic, periodic and stoichiometric cells of 168 atoms, with no surface and no hydrogen of their own. A learned potential cooled each from a melt, at 10 K/ps from 1,900 to 700 K, at no pressure. r²SCAN relaxed the cells to zero pressure, though a cube keeps a shear stress of about 1 GPa, and aged them: it put a vacancy (neutral, and +2) or a proton at each O, or a hydride beside each metal atom, relaxed, undid that and relaxed again, and kept any form that was over 0.04 eV lower with no O–O or metal–metal bond. A wider search can still find lower ones. A sputtered or ALD film isn't made so, and its structure may differ.", "known_errors": "Against PySCF's r²SCAN with all electrons in 11 small molecules, the gradients at In, Ga and Zn were on average 10 to 12% too small with the usual potentials, and 2 to 4% with semicore ones, which free the next s and p shells. With either they were about 4% too small at O, and 3% too large at H. In four cells of amorphous InGaZnO₄, semicore potentials raised In's by 10%, Ga's by 9% and Zn's by 4%. No value here is corrected for that. In five defects' cells with the usual potentials, a cutoff of 600 eV or four k-points moved an element's in r²SCAN by under 1% on average. No larger cell was tried, and no second code has repeated a film.", "lab_check": "Against seven measured couplings of Zn, Ga and O in crystalline oxides and hydroxides, r²SCAN's median miss was 20%, which misses our bar of 15%, LAK's 20% and HSE06's 18%. r²SCAN's were 20 to 26% too small at three Ga, 43% at the one Zn, and up to 17% too large at three O. With semicore potentials, which we tried afterwards, its median miss was 18%. We found none at In or H, or in a film.", "series": "Quadrupole couplings: single H atoms in oxygen vacancies in amorphous InGaZnO₄", "cell": {"name": "cell 3, site 99", "atoms_with_no_defect": "In24 Ga24 Zn24 O96", "side_Å": 12.92, "film's_density_g/cm³": 5.84}, "charge": "+1", "hydrogen_is": "H on metal", "metals_about_the_vacant_site_in_the_perfect_film": "InZn2", "atoms_within_4_Å_of_the_defect_or_described_below,_by_their_numbers_in_this_cell,_xyz_in_Å": "the vacant site: -0.16 -0.14 0.43; H 167: 0.00 0.00 0.00; Zn 53: -1.17 -0.52 -1.20; In 2: 1.08 1.59 0.60; Zn 65: -0.03 -0.28 2.76; O 85: 0.63 -1.95 2.03; O 138: -1.73 1.36 -1.57; O 76: -0.82 2.40 1.15; O 159: 1.70 0.73 2.39; Ga 36: 0.48 -2.91 0.48; O 75: -0.29 -1.50 -2.55; Ga 34: -2.32 1.90 0.10; Zn 57: 2.03 -1.00 -2.05; O 140: 1.81 -2.43 -0.70; O 97: -1.85 0.39 3.05; O 153: 1.24 0.63 -2.84; O 74: 2.81 1.45 -0.55; O 82: -2.90 -1.39 -0.93; Zn 54: -0.27 1.97 -2.76; O 111: -1.29 -3.33 0.07; O 105: -3.64 0.83 0.75; Ga 38: -2.97 -2.70 0.33; In 10: 2.51 -1.55 2.76; Zn 69: -1.33 2.29 3.15; Ga 29: -3.55 -0.05 2.36; O 106: -3.31 -1.93 2.00", "nuclei": [{"nucleus": "²H of atom 167", "is": "an H on metal", "neighbours_(and_how_many_O_each_metal_has)": "Zn at 1.75 Å (3 O), In at 2.01 Å (4 O); nearest O at 2.70 and 2.78 Å", "C_Q_MHz": {"r²SCAN": 0.049, "LAK": 0.051, "HSE06": 0.052}, "η": {"r²SCAN": 0.16, "LAK": 0.17, "HSE06": 0.15}}, {"nucleus": "¹⁷O of atom 159", "is": "the most changed O within 4 Å", "neighbours_(and_how_many_O_each_metal_has)": "Zn at 2.04 Å (4 O), In at 2.08 Å (4 O), In at 2.29 Å (6 O), In at 2.45 Å (5 O)", "from_the_defect_Å": 2.83, "in_the_perfect_film": "In at 2.08 Å (5 O), In at 2.21 Å (6 O), Zn at 2.27 Å (5 O), In at 2.33 Å (5 O)", "moved_from_there_Å": 0.15, "in_the_perfect_film_in_r²SCAN": {"C_Q_MHz": 3.38, "η": 0.34}, "C_Q_MHz": {"r²SCAN": 3.15, "LAK": 2.85, "HSE06": 3.41}, "η": {"r²SCAN": 0.64, "LAK": 0.65, "HSE06": 0.65}}, {"nucleus": "⁶⁷Zn of atom 53", "is": "the nearest metal to an H on metal", "neighbours": "O at 1.89, 1.95 and 1.99 Å; H at 1.75 Å; nearest metal Ga at 2.97 Å", "from_the_defect_Å": 1.75, "in_the_perfect_film": "O at 1.91, 1.93, 1.96 and 2.03 Å; nearest metal Ga at 2.92 Å", "moved_from_there_Å": 0.08, "in_the_perfect_film_in_r²SCAN": {"C_Q_MHz": 17.1, "η": 0.76}, "C_Q_MHz": {"r²SCAN": 21.6, "LAK": 22.0, "HSE06": 21.8}, "η": {"r²SCAN": 0.54, "LAK": 0.53, "HSE06": 0.55}}], "other_atoms_within_4_Å": {"columns": "the atom (and its neighbours), its distance from the defect in Å, C_Q in MHz in the perfect film in r²SCAN, the same here in r²SCAN, LAK and HSE06, and η here in r²SCAN", "rows": ["In 2 (4 O and 1 H, was 5 O) 2.01 -162 -170 -168 -182 0.74", "Zn 65 (4 O, was 5 O) 2.33 25.9 -15.8 -16.0 -16.4 0.74", "O 85 (InGaZn) 2.54 4.53 5.74 5.35 5.91 0.43", "O 138 (InGaZn2) 2.70 -2.83 -2.91 -2.75 -3.02 0.50", "O 76 (In2GaZn) 2.71 1.93 2.47 2.33 2.56 0.69", "Ga 36 (4 O) 2.85 18.3 16.4 16.5 16.8 0.48", "O 75 (InGaZn2) 2.97 3.48 3.51 3.30 3.68 0.38", "Ga 34 (4 O) 2.98 14.7 14.9 15.0 15.4 0.21", "Zn 57 (5 O) 3.06 -25.8 23.8 24.5 -24.4 0.98", "O 140 (InGaZn) 3.11 5.02 5.25 4.92 5.46 0.51", "O 97 (InGaZn2) 3.16 -2.04 -2.41 -2.27 -2.54 0.43", "O 153 (In2Zn2) 3.17 3.11 3.31 3.07 3.45 0.24", "O 74 (In4) 3.21 3.76 3.94 3.77 4.06 0.40", "O 82 (Ga2Zn) 3.30 5.86 6.12 5.75 6.30 0.18", "Zn 54 (4 O) 3.40 -14.9 -16.5 -16.7 -17.2 0.50", "O 111 (InGa2) 3.41 5.51 5.51 5.11 5.73 0.74", "O 105 (Ga2Zn) 3.63 6.21 6.18 5.81 6.37 0.36", "Ga 38 (4 O) 3.81 10.5 9.7 9.7 10.1 0.88", "In 10 (5 O) 3.82 233 218 216 231 0.59", "Zn 69 (4 O) 3.83 21.6 23.1 23.6 23.7 0.65", "Ga 29 (4 O) 3.90 10.7 11.1 11.1 11.6 0.45", "O 106 (Ga3) 3.95 5.22 5.26 4.87 5.49 0.28"]}, "run_times": ["r²SCAN ground state, with core levels and field gradients, in VASP, 2 runs (168 atoms): 440 to 1,020 s each on 16 vCPUs (AMD EPYC).", "LAK ground state, with core levels and field gradients, in VASP (168 atoms): 715 s on 16 vCPUs (AMD EPYC).", "HSE06 ground state, with core levels and field gradients, in VASP (168 atoms): 4,127 s on 16 vCPUs (AMD EPYC)."]}